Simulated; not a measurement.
{"formula": "PtHg", "space_group": "P4/mmm", "property": "relaxed structure and ground state", "method": {"name": "OFR2", "program": "VASP 6.6.1", "in_general": "The crystal is relaxed with density functional theory in VASP, a plane-wave PAW code, using OFR2, a meta-GGA functional that takes the density's Laplacian in place of the orbitals' kinetic energy, with spin. DFT starts from a learned potential's guess (PET-MAD or PET-OMat) where that lies near the starting structure, and from the starting structure too where the guess goes far. A few collinear magnetic orders are tried wherever a moment survives, and the relaxation keeps the starting symmetry unless such an order lowers it. All this is at 0 K, for perfectly ordered crystals, without zero-point energy, spin–orbit coupling, a Hubbard U or long-range dispersion forces. VASP gives the energies, forces and stresses, and our own optimiser moves the atoms and the cell, with the stress corrected for the finite cutoff. In our tests 14 of 17 magnets with up to four atoms gave a result, for 4 to 38 core-hours each, and most larger ones hadn't after three hours on 16 CPUs. Its stress missed its energy's slope by enough to move the volumes of elemental H, Mn and Fe by 4 to 5%, and its forces on Zr were noisy by up to 0.08 eV/Å. Two elements that it doesn't take here converged in it to energies that seem too low by over 0.1 eV per atom, and a compound could do the same.", "caveats": ["In our tests this functional took one or more elements, which it isn't run on, to energies that seem too low by over 0.1 eV per atom. A compound could do the same."]}, "structure": {"cell": {"a": 2.983, "c": 3.888}, "sites": [["Pt", "1a", 0, 0, 0], ["Hg", "1d", 0.5, 0.5, 0.5]], "relaxed_in": "OFR2", "starting_structure": "a measured one from the Crystallography Open Database", "before_relaxation": {"space_group": "P4/mmm", "cell": {"a": 2.971, "c": 3.825}, "sites": [["Pt", "1a", 0, 0, 0], ["Hg", "1d", 0.5, 0.5, 0.5]]}}, "values": {"volume_Å3_per_atom": 17.29, "density_g_per_cm3": 19.0, "formation_energy_eV_per_atom": -0.012, "band_gap_eV": 0.0, "magnetic_order": "none"}, "measured": ["Measured at an unlisted temperature: a = 2.971 Å and c = 3.825 Å (Monatshefte für Chemie 84, 692, 1953; COD 1523215). The relaxed volume is 2.5% larger."], "notes_on_the_results": {"notes": ["Relaxed PtHg: space group P4/mmm, 2 atoms in the primitive cell, 17.29 Å³ per atom, 19.00 g/cm³", "Neighbours: Pt has 8 Hg at 2.87 Å and 4 Pt at 2.98 Å [cuboctahedron]. Hg has 8 Pt at 2.87 Å and 4 Hg at 2.98 Å [cuboctahedron].", "Formation energy: −0.012 eV per atom, from fcc Pt (space group Fm-3m) and solid Hg (space group R-3m).", "Magnetism: no moments. No lower state came from starting with parallel spins.", "Band gap (OFR2): none, so it is a metal. The density of states at the Fermi level, averaged over about 0.1 eV, is 0.26 per eV per atom."]}, "run_times": {"this_calculation": ["VASP, OFR2 single point, 3 runs (2 atoms, light settings): from 32 s (1,134 k-points) to 56 s (1,134 k-points, spin-polarised) on 4 vCPUs (AMD EPYC), summing to 2.1 min.", "The learned potential PET-OMat, finite-difference Hessian to precondition DFT's relaxation, 2 runs (2 atoms): 10 s each on 4 vCPUs.", "VASP, OFR2 relaxation, 2 runs (2 atoms, 4 steps): 99 s (1,372 k-points) and 2.7 min (3,042 k-points) on 16 vCPUs (AMD EPYC).", "VASP, OFR2 single point with band energies (2 atoms, 1,210 k-points, bands at 288 k-points): 64 s on 4 vCPUs (Intel Xeon).", "Together these used 83 vCPU-minutes."]}}